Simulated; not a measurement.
{"series": "IrCl(CO)3* → IrCl(CO)2* + CO* on IrSi(011)", "what_changes": "the layer that covers the face", "about": "These values are gathered from the members' own records, and the series may have further members that aren't given here. A pair of members is compared in the methods that have both. The methods disagree on it if two put it in opposite orders, each by more than any stated margin, and it's otherwise too close to tell if one is within that margin. Signs are counted likewise. A percentage is null where the mean size is within the margin. Agreement between methods doesn't show that they're right.", "quantities": [{"quantity": "the top above the free molecule, in eV", "methods_and_checks": ["Plane-wave PAW DFT. rev-vdW-DF2 made the structures and vibrations, from starts that learned potentials proposed, and r²SCAN+rVV10, optB88-vdW and RPBE are single points on those structures. optB88-vdW is close kin to rev-vdW-DF2, so their agreement shows little. RPBE has no dispersion, so it binds large fragments too weakly, to the slab and to each other. A star marks what is adsorbed. Energies are electronic, with no zero-point energy unless they say so. PET-MAD ran with D3 dispersion. A covered cell keeps its whole layer, and no barrier to getting through that is counted. Against 15 barriers of small molecules on Ru, Rh, Ir and NiAl, derived from measurements (three are those of functionals that match molecular beams, one of them RPBE), the mean absolute error was 0.41 eV (46% of the mean size) in rev-vdW-DF2, 0.50 (55%) in r²SCAN+rVV10, 0.35 (39%) in optB88-vdW and 0.16 (18%) in RPBE. On average rev-vdW-DF2 put the 7 from the gas 0.56 eV (77%) too low, the 5 splittings on the surface 0.29 eV (31%) too low and the 3 recombinations 0.28 eV (22%) too high. In rev-vdW-DF2, 29 differences between them of over 0.2 eV (0.87 on average) were 58% off, and 86% had the right sign. So rev-vdW-DF2 missed our pass mark (0.2 eV and 25%, with differences under 50% off and 85% right in sign). RPBE met it. Trends between faces are barely tested. No measured case had a halogen, a precursor or a large ligand, or was on Mo or a silicide. That check is of clean faces. Among spectators only two values were checked, water's binding among O on Ru and CO's barrier to burning among O on Rh (with 0.44 of a layer, against the measured 0.5), and the mean absolute error was 0.18 eV (20% of the mean size) in rev-vdW-DF2, 0.33 (37%) in r²SCAN+rVV10, 0.18 (21%) in optB88-vdW and 0.27 (30%) in RPBE. These are too few for a pass."], "members": [{"member": "none", "rev-vdW-DF2": -2.91, "r²SCAN+rVV10": -3.42, "optB88-vdW": -2.82, "RPBE": -1.56}, {"member": "N(CH3)2*, 6 in the cell, or 3.8 a nm²", "note": "Its own record lists doubts.", "rev-vdW-DF2": -2.3, "r²SCAN+rVV10": -2.89, "optB88-vdW": -2.27, "RPBE": 0.44}, {"member": "CH3*, 12 in the cell, or 7.6 a nm²", "note": "Its own record lists doubts. ", "rev-vdW-DF2": 0.24, "r²SCAN+rVV10": -0.09, "optB88-vdW": 0.45, "RPBE": 2.97}, {"member": "Cl*, 12 in the cell, or 7.6 a nm²", "note": "Its own record lists doubts. ", "rev-vdW-DF2": -0.28, "r²SCAN+rVV10": -0.65, "optB88-vdW": -0.09, "RPBE": 2.52}, {"member": "I*, 12 in the cell, or 7.6 a nm²", "note": "In DFT a rough band between a minimum of the reactants and one of the products showed no saddle above both, so the top is the highest minimum on it. Its own record lists doubts.", "rev-vdW-DF2": 0.12, "r²SCAN+rVV10": 0.06, "optB88-vdW": -0.05, "RPBE": 1.01}, {"member": "Si*, 12 in the cell, or 7.6 a nm²", "note": "On the lowest proposed path DFT couldn't converge this step's saddle, so the barrier is only an estimate, which may be too high or too low. Its own record lists doubts.", "rev-vdW-DF2": -2.25, "r²SCAN+rVV10": -2.63, "optB88-vdW": -2.35, "RPBE": -0.95}, {"member": "H*, 16 in the cell, or 10.2 a nm²", "note": "Its own record lists doubts. ", "rev-vdW-DF2": -2.11, "r²SCAN+rVV10": -2.49, "optB88-vdW": -1.87, "RPBE": -0.49}, {"member": "Ir*, 30 in the cell, or 19.1 a nm²", "note": "Its own record lists doubts.", "rev-vdW-DF2": -3.53, "r²SCAN+rVV10": -3.9, "optB88-vdW": -3.46, "RPBE": -1.92}], "agreement": {"margin": 0.05, "all methods but RPBE": {"on_each_member's_sign": {"agree": 6, "disagree": 1, "too_close_to_tell": 1}, "on_each_pair's_order": {"agree": 25, "disagree": 2, "too_close_to_tell": 1}}, "all methods": {"on_each_member's_sign": {"agree": 4, "disagree": 3, "too_close_to_tell": 1}, "on_each_pair's_order": {"agree": 24, "disagree": 4}}, "r²SCAN+rVV10 against rev-vdW-DF2": {"on_each_member's_sign": {"agree": 7, "disagree": 1}, "on_each_pair's_order": {"agree": 26, "disagree": 1, "too_close_to_tell": 1}, "mean_difference": -0.374, "mean_absolute_difference_as_percent_of_the_mean_size": 21.8, "mean_absolute_difference_in_changes_between_members_as_percent_of_their_mean_size": 9.7}, "optB88-vdW against rev-vdW-DF2": {"on_each_member's_sign": {"agree": 7, "disagree": 0, "too_close_to_tell": 1}, "on_each_pair's_order": {"agree": 26, "disagree": 0, "too_close_to_tell": 2}, "mean_difference": 0.07, "mean_absolute_difference_as_percent_of_the_mean_size": 8.0, "mean_absolute_difference_in_changes_between_members_as_percent_of_their_mean_size": 10.3}, "RPBE against rev-vdW-DF2": {"on_each_member's_sign": {"agree": 6, "disagree": 2}, "on_each_pair's_order": {"agree": 25, "disagree": 2, "too_close_to_tell": 1}, "mean_difference": 1.88, "mean_absolute_difference_as_percent_of_the_mean_size": 109.5, "mean_absolute_difference_in_changes_between_members_as_percent_of_their_mean_size": 51.8}}}]}